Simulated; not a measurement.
{"title": "an adsorbed TiBr₃ taking Br from the terrace, and leaving as TiBr₄, on Ti(0001) with 4 Br on the cell's terrace", "sort": "a metal adatom's uptake of a ligand, and its desorption", "process": "chemical etching, by neutral molecules or atoms in a vacuum, with no ions, light or solvent", "equation": "*TiBr₃ + *Br → TiBr₄(g)", "notation": "A star marks an atom or group that is bound to the metal, and (g) one molecule in the gas. The adatom is written with every ligand that touches it, whether or not that also touches the terrace.", "surface": "Ti(0001), with one Ti adatom as *TiBr₃, and 4 further Br on the terrace in each cell (3.4 per nm²). A learned potential relaxed 240 arrangements, and DFT 3 of the lowest that have just those ligands on the adatom, a further Br near it and a whole terrace. The lowest that kept those ligands and the terrace in DFT began the search for paths. But the energies count from a form that r²SCAN+rVV10 puts about 0.33 eV lower. It came from a later check, which compared the minima that DFT had already met with any new ones that a learned potential proposed and DFT relaxed, with the further Br at any distance. Another may be lower still.", "series": [{"series": "A metal's adatom takes a ligand from the terrace and desorbs (the element that it takes: Br; the atoms of that element that it already has: 3; its other ligands, which are O atoms: 0; the atoms of that element on the cell's terrace: 4)", "what_changes": "the metal and its face", "here": "Ti on Ti(0001)"}, {"series": "A metal's adatom takes a ligand from the terrace and desorbs (the metal and its face: Ti on Ti(0001); the atoms of that element that it already has: 3; its other ligands, which are O atoms: 0; the atoms of that element on the cell's terrace: 4)", "what_changes": "the element that it takes", "here": "Br"}, {"series": "A metal's adatom takes a ligand from the terrace and desorbs (the metal and its face: Ti on Ti(0001); the element that it takes: Br; its other ligands, which are O atoms: 0; the atoms of that element on the cell's terrace: 4)", "what_changes": "the atoms of that element that it already has", "here": 3}, {"series": "A metal's adatom takes a ligand from the terrace and desorbs (the metal and its face: Ti on Ti(0001); the element that it takes: Br; the atoms of that element that it already has: 3; its other ligands, which are O atoms: 0)", "what_changes": "the atoms of that element on the cell's terrace", "here": 4}], "method": {"slab": "The slab was cut from the bulk crystal, with 4 atomic layers. The lowest 2 are held at the bulk's places. For this record DFT relaxed all but the 32 held atoms of the slab's 72 (Ti₆₅Br₇), in a periodic cell of 11.71 by 11.71 Å at 120° (1.19 nm²) that is 22.5 Å high.", "dft": "Plane-wave PAW DFT, with a cutoff of 510 eV (around which the plane waves fade out), a 3×3 mesh of k-points centred on Γ, Gaussian smearing of 0.2 eV and a dipole correction. Each gas is one molecule in a box, at the same cutoff. Structures were converged on r²SCAN+rVV10's own forces, to 0.03 eV/Å unless a doubt says otherwise, by our optimiser, in which a learned potential only chooses the next point. Each energy is then a single point with a search for lower electronic states, magnetic ones included. That search keeps the metal's magnetic order.", "search": "Paths were searched with the potential PET-MAD (PET-MAD-S 1.6, learned from r²SCAN without spin), with D3(BJ) added. From 2 choices of reacting atoms it relaxed 364 poses with the bonds half made, tried to climb from 6 of them to saddles, and drove the bonds from 104 other starts, and found 6 paths, repeats included. The choices were of these sorts: with Br pulled along the terrace; with Br pulled off the terrace. One of the lowest paths was then tried in DFT. Each saddle has a negative curvature in DFT, and was followed down on both sides. A lower path, or another reaction altogether, may exist. Beside those counts, a second search from 44 new starts, with another learned potential, offered DFT one further path. The path that is given came from it. The path leaves out a move of over 1 Å on the terrace. So a learned potential tried 129 hops, turns and uptakes, in search of a whole route, with any minima that the terrace's symmetry or an exchange of like atoms relates taken as one.", "zero_point_terms": "They are harmonic, from the vibrations of 9 atoms at and around the reacting bonds, with all the others held.", "warnings": "The optimiser's points go through the program's interface for dynamics, which can warn of a trajectory's energy whenever the search jumps to an unrelated structure. A real change of electronic state at a given structure shows against its single point, and is then listed as a doubt."}, "known_errors": ["This sort of step hasn't been checked against measurements. In a related check of 14 measured bonds of H, O, Cl and I atoms to metals, r²SCAN+rVV10 overbound by a mean 12% (28% in the four with a halogen), where RPBE erred by 5%.", "In 25 such steps whose site and path were searched again, from other seeds and harder, the barrier moved by a mean 0.09 eV (16%). It fell by 0.1 to 0.2 eV in four, and rose by 0.1 to 0.5 eV in six. ", "Energies are electronic ones, extrapolated to no smearing, with no zero-point, thermal or entropy terms and no spin–orbit coupling. They hold for this slab and coverage, and the slab's size wasn't varied for this case.", "The adatom stands for one that a step edge, an ion or earlier etching has supplied, and the cost of making it isn't included. Real metals often etch through a thicker reacted layer, or as dimers and trimers, which weren't calculated."], "doubts": ["Some of these results are doubtful; see the notes after them."], "reacting_bonds": {"mechanism_searched": "The adatom binds one more Br, which may also stay bound to the terrace. The path ends at the adsorbed TiBr₄, if that has a minimum, and the desorption is then given only as an energy.", "bonds_to_form": ["Ti65–Br70"], "bonds_free_to_break_or_stay": ["Ti59–Br70", "Ti64–Br70", "Ti63–Br70"]}, "outcome": "One saddle was found on the path. The step's largest rise is from the surface before the step to the products apart. At the path's end the new ligand is on 3 terrace atoms.", "values": [{"quantity": "barrier", "definition": "The energy of the saddle less that of the surface before the step.", "eV": {"r²SCAN+rVV10": 0.39, "rev-vdW-DF2": 0.34, "RPBE": 0.33}, "agreement": "The slab's 2 methods with dispersion span 0.05 eV, or 13% of r²SCAN+rVV10's value.", "zero_point_term_to_add_eV": {"r²SCAN+rVV10": -0.01}}, {"quantity": "reverse barrier", "definition": "The energy of the saddle less that of the path's end.", "eV": {"r²SCAN+rVV10": 0.1, "rev-vdW-DF2": 0.03, "RPBE": 0.02}, "agreement": "The slab's 2 methods with dispersion span 0.07 eV.", "zero_point_term_to_add_eV": {"r²SCAN+rVV10": 0.0}}, {"quantity": "largest rise", "definition": "Each method's own largest rise from one state to a later one, between the reactants and the products, among the states that it calculated. In r²SCAN+rVV10 it's from the surface before the step to the products apart.", "eV": {"r²SCAN+rVV10": 6.12, "rev-vdW-DF2": 6.05, "RPBE": 3.8}, "agreement": "The slab's 2 methods with dispersion span 0.07 eV, or 1% of r²SCAN+rVV10's value.", "zero_point_term_to_add_eV": {"r²SCAN+rVV10": -0.01}}, {"quantity": "reaction energy", "definition": "The energy of the products apart less that of the surface before the step. It's negative where the step releases energy. The surface after is the lowest of 3 relaxed forms.", "eV": {"r²SCAN+rVV10": 6.12, "rev-vdW-DF2": 6.05, "RPBE": 3.8}, "zero_point_term_to_add_eV": {"r²SCAN+rVV10": -0.01}}, {"quantity": "reaction energy before anything leaves", "definition": "The energy of the path's end less that of the surface before the step. The path's end may not be the adsorbed product's lowest form.", "eV": {"r²SCAN+rVV10": 0.29, "rev-vdW-DF2": 0.31, "RPBE": 0.31}, "zero_point_term_to_add_eV": {"r²SCAN+rVV10": 0.0}}, {"quantity": "desorption energy of what leaves", "definition": "The energy of the products apart less that of the path's end. It includes the surface's relaxation afterwards, and no barrier to it was searched for. The path's end may not be the adsorbed product's lowest form.", "eV": {"r²SCAN+rVV10": 5.82, "rev-vdW-DF2": 5.73, "RPBE": 3.48}, "zero_point_term_to_add_eV": {"r²SCAN+rVV10": -0.01}}], "rate_constants": {"about": "log₁₀ of rates in s⁻¹ over one saddle at one site, by harmonic transition-state theory. Each takes its method's energies, and r²SCAN+rVV10's quantum vibrations of the atoms that the zero-point terms cover, with those under 50 cm⁻¹ raised to that. The spread is that of the methods with dispersion. It isn't the whole error, since tunnelling, other paths, anharmonic motion and the other atoms' entropy are left out. None is given where a barrier is too low for the theory, or from a molecule that the method binds by under 3kT. They haven't been checked against measurements, and aren't rates of growth or etching.", "tables": [{"of": "From the surface before the step over the saddle. The products lie above this saddle, so the whole step can be far slower.", "rates": [{"celsius": 25, "log10_per_second": {"r²SCAN+rVV10": 5.6, "rev-vdW-DF2": 6.4, "RPBE": 6.6}, "spread_in_decades": 0.8}, {"celsius": 250, "log10_per_second": {"r²SCAN+rVV10": 8.5, "rev-vdW-DF2": 8.9, "RPBE": 9.1}, "spread_in_decades": 0.4}, {"celsius": 600, "log10_per_second": {"r²SCAN+rVV10": 10.0, "rev-vdW-DF2": 10.3, "RPBE": 10.3}, "spread_in_decades": 0.3}]}, {"of": "Backwards from the path's end over the saddle.", "rates": [{"celsius": 25, "log10_per_second": {"r²SCAN+rVV10": 10.5, "rev-vdW-DF2": null, "RPBE": null}}, {"celsius": 250, "log10_per_second": {"r²SCAN+rVV10": 11.2, "rev-vdW-DF2": null, "RPBE": null}}, {"celsius": 600, "log10_per_second": {"r²SCAN+rVV10": 11.6, "rev-vdW-DF2": null, "RPBE": null}}]}]}, "notes": ["Where two minima follow each other on the path, the saddle between them wasn't located. They can differ in conformation or in bonding.", "In the surface after the step the other adsorbed Br atoms are in the lowest arrangement that was relaxed for this record, so the energies to the gas include their rearranging.", "A separate search found no form of the adsorbed product that lies more than 0.05 eV below the path's end in r²SCAN+rVV10.", "rev-vdW-DF2's values are less sure, since the program warned of the surface before the step, the surface after the step, the path's start, the saddle and the path's end (unconfirmed state).", "In rev-vdW-DF2 the atoms' moments differ much from r²SCAN+rVV10's in the surface before the step, the surface after the step, the path's start, the saddle and the path's end.", "In RPBE the atoms' moments differ much from r²SCAN+rVV10's in the surface before the step, the surface after the step, the path's start, the saddle and the path's end."], "states": {"about": "All of these are r²SCAN+rVV10's, unless a key names another method. An atom's number is its place in the cell, and a bonded neighbour is any atom within about 1.3 times the sum of the covalent radii, which at a saddle can be a mere contact. Energies count from the surface before the step, with any arriving gas far away. An imaginary wavenumber is from DFT's curvature along a direction that the optimiser's model gave, so its size is a lower limit. Bader's charges are left out where their basins were doubtful, and on a slab with covalent bonds between like atoms, where their signs can mislead. Löwdin's are on another scale, and are too positive by the electrons that their orbitals miss, as their mean shows. Atoms' moments are Hirshfeld's. Where a molecule has no bound empty level, its LUMO is a state of its box. A d band's centre is taken from 10 eV below the Fermi level to 5 eV above. The dipole is the whole cell's, and is positive where its positive end is on top.", "in_order": [{"state": "the surface before the step", "is": "a minimum", "energy_eV": 0.0, "lengths_Å": {"Ti65–Br70": 4.71, "Ti59–Br70": 2.62, "Ti64–Br70": 3.66, "Ti63–Br70": 2.63}, "bonded_neighbours_Å": {"Ti59": "Br70 2.62, 9 Ti at 2.78 to 3.10", "Ti63": "Br70 2.63, 9 Ti at 2.76 to 3.10", "Ti64": "Br71 2.62, 9 Ti at 2.74 to 3.08", "Ti65": "Ti55 2.34, Ti50 3.09, Ti51 3.15, Ti56 3.24, Ti54 3.37, Br67 2.59, Br68 2.79, Br66 2.83", "Br70": "Ti59 2.62, Ti63 2.63, Ti58 2.75"}, "loewdin_charges_e": {"Ti59": 0.26, "Ti63": 0.27, "Ti64": 0.25, "Ti65": 0.48, "Br70": -0.29, "mean of all atoms": 0.15}, "moments_muB": {"cell": 11.18, "Ti59": -0.81, "Ti63": -0.9, "Ti64": -0.77, "Ti65": 1.08, "Br70": -0.11}, "work_function_eV": 3.73, "d_band_centres_from_the_fermi_level_eV": {"Ti59": 0.98, "Ti63": 0.93, "Ti64": 0.89, "Ti65": 0.91}, "cell's_moment_by_method_muB": {"r²SCAN+rVV10": 11.2, "rev-vdW-DF2": 9.4, "RPBE": 11.5}, "dipole_e_Å": 0.24}, {"state": "the path's start", "is": "a minimum", "energy_eV": 0.0, "lengths_Å": {"Ti65–Br70": 4.71, "Ti59–Br70": 2.62, "Ti64–Br70": 3.65, "Ti63–Br70": 2.63}, "bonded_neighbours_Å": {"Ti59": "Br70 2.62, 9 Ti at 2.79 to 3.10", "Ti63": "Br70 2.63, 9 Ti at 2.76 to 3.10", "Ti64": "Br71 2.62, 9 Ti at 2.74 to 3.09", "Ti65": "Ti55 2.34, Ti50 3.09, Ti51 3.15, Ti56 3.24, Ti54 3.37, Br67 2.59, Br68 2.79, Br66 2.83", "Br70": "Ti59 2.62, Ti63 2.63, Ti58 2.76"}, "loewdin_charges_e": {"Ti59": 0.26, "Ti63": 0.27, "Ti64": 0.25, "Ti65": 0.48, "Br70": -0.29, "mean of all atoms": 0.15}, "moments_muB": {"cell": 11.18, "Ti59": -0.81, "Ti63": -0.9, "Ti64": -0.77, "Ti65": 1.08, "Br70": -0.11}, "work_function_eV": 3.73, "dipole_e_Å": 0.24}, {"state": "intermediate 1", "is": "a minimum", "energy_eV": 0.22, "lengths_Å": {"Ti65–Br70": 3.89, "Ti59–Br70": 2.59, "Ti64–Br70": 4.5, "Ti63–Br70": 3.65}, "other_bonds_since_the_reactants": "Ti54–Br70 formed"}, {"state": "the saddle", "is": "a saddle", "energy_eV": 0.39, "lengths_Å": {"Ti65–Br70": 2.84, "Ti59–Br70": 2.6, "Ti64–Br70": 4.6, "Ti63–Br70": 4.05}, "angles_deg": {"Ti59–Br70–Ti65": 75, "Ti64–Br70–Ti65": 88, "Ti63–Br70–Ti65": 121}, "imaginary_wavenumber_per_cm": 35, "bonded_neighbours_Å": {"Ti59": "Br70 2.60, 10 Ti at 2.78 to 3.32", "Ti63": "9 Ti at 2.71 to 3.00", "Ti64": "Br71 2.61, 9 Ti at 2.74 to 3.11", "Ti65": "Ti55 2.37, Ti54 3.10, Ti50 3.20, Ti59 3.32, Ti60 3.38, Br67 2.69, Br68 2.69, Br70 2.84, Br66 2.85", "Br70": "Ti59 2.60, Ti54 2.79, Ti65 2.84, Ti58 2.86"}, "loewdin_charges_e": {"Ti59": 0.24, "Ti63": 0.2, "Ti64": 0.24, "Ti65": 0.53, "Br70": -0.28, "mean of all atoms": 0.15}, "moments_muB": {"cell": 10.53, "Ti59": -0.63, "Ti63": -1.23, "Ti64": -0.9, "Ti65": 1.16, "Br70": -0.07}, "work_function_eV": 3.89, "dipole_e_Å": 0.14, "other_bonds_since_the_reactants": "Ti54–Br70 formed, and Ti62–Br68 parted"}, {"state": "the path's end", "is": "a minimum", "energy_eV": 0.29, "lengths_Å": {"Ti65–Br70": 2.87, "Ti59–Br70": 2.61, "Ti64–Br70": 4.62, "Ti63–Br70": 4.03}, "bonded_neighbours_Å": {"Ti59": "Br70 2.61, 10 Ti at 2.74 to 3.27", "Ti63": "9 Ti at 2.72 to 2.99", "Ti64": "Br71 2.61, 9 Ti at 2.76 to 3.05", "Ti65": "Ti55 2.36, Ti54 3.16, Ti59 3.27, Ti60 3.28, Ti56 3.29, Ti50 3.38, Br68 2.70, Br67 2.77, Br66 2.81, Br70 2.87", "Br70": "Ti59 2.61, Ti54 2.77, Ti58 2.87, Ti65 2.87"}, "loewdin_charges_e": {"Ti59": 0.25, "Ti63": 0.2, "Ti64": 0.25, "Ti65": 0.52, "Br70": -0.28, "mean of all atoms": 0.15}, "moments_muB": {"cell": 10.03, "Ti59": -0.63, "Ti63": -1.24, "Ti64": -0.9, "Ti65": 1.15, "Br70": -0.08}, "work_function_eV": 3.89, "dipole_e_Å": 0.14, "other_bonds_since_the_reactants": "Ti54–Br70 and Ti56–Br68 formed, and Ti50–Br68 and Ti62–Br68 parted"}, {"state": "the surface after the step", "is": "a minimum", "bonded_neighbours_Å": {"Ti59": "Br72 2.67, 9 Ti at 2.78 to 3.07", "Ti63": "Br71 2.66, 9 Ti at 2.76 to 3.07", "Ti64": "Br71 2.65, 9 Ti at 2.79 to 3.03"}, "loewdin_charges_e": {"Ti59": 0.27, "Ti63": 0.26, "Ti64": 0.28, "mean of all atoms": 0.17}, "moments_muB": {"cell": 3.84, "Ti59": -1.1, "Ti63": -1.15, "Ti64": -1.19}, "work_function_eV": 4.03, "cell's_moment_by_method_muB": {"r²SCAN+rVV10": 3.8, "rev-vdW-DF2": 10.4, "RPBE": 4.9}, "dipole_e_Å": 0.03}, {"state": "the leaving gas", "is": "a molecule of TiBr₄", "lengths_Å": {"Ti65–Br70": 2.32}, "bonded_neighbours_Å": {"Ti65": "Br67 2.32, Br66 2.32, Br68 2.32, Br70 2.32", "Br70": "Ti65 2.32"}, "bader_charges_e": {"Ti65": 1.87, "Br70": -0.47}, "loewdin_charges_e": {"Ti65": 1.0, "Br70": -0.21, "mean of all atoms": 0.03}, "homo_lumo_gap_eV": {"r²SCAN+rVV10": 3.4}}]}, "structures": {"about": "Positions in Å of the reacting groups and the atoms that hold them, with the vacuum along +z. The minima and saddles are r²SCAN+rVV10's. The slab is periodic in its plane, so two bonded atoms may be printed a cell apart.", "the path's start": "Ti49 1.49 0.85 13.26; Ti50 0.03 3.43 13.03; Ti51 -1.38 5.99 12.92; Ti54 2.93 3.51 12.97; Ti55 1.41 5.90 12.46; Ti56 0.09 8.32 13.15; Ti58 5.84 3.44 13.05; Ti59 4.28 5.95 12.97; Ti60 2.82 8.32 13.14; Ti62 -2.80 3.39 13.02; Ti63 7.38 6.03 12.96; Ti64 5.78 8.39 12.90; Ti65 1.15 5.72 14.78; Br66 1.66 2.97 15.20; Br67 1.48 8.18 15.51; Br68 -1.37 4.58 15.13; Br70 5.85 5.39 14.99", "the saddle": "Ti49 1.45 0.84 13.24; Ti50 0.02 3.52 13.02; Ti51 -1.41 5.94 13.10; Ti54 2.91 3.45 13.04; Ti55 1.49 5.89 12.45; Ti56 0.09 8.36 13.15; Ti58 5.77 3.44 13.06; Ti59 4.33 6.00 12.92; Ti60 2.81 8.32 13.15; Ti62 -2.91 3.47 12.90; Ti63 7.32 5.99 12.85; Ti64 5.76 8.38 12.91; Ti65 1.61 5.63 14.81; Br66 1.40 2.82 15.17; Br67 1.49 8.24 15.47; Br68 -0.96 5.37 15.55; Br70 4.26 4.66 15.16", "the path's end": "Ti49 1.47 0.86 13.25; Ti50 -0.02 3.51 12.92; Ti51 -1.42 5.88 13.08; Ti54 2.90 3.45 13.06; Ti55 1.49 5.91 12.44; Ti56 0.06 8.29 13.36; Ti58 5.78 3.41 13.08; Ti59 4.31 5.99 12.92; Ti60 2.84 8.30 13.06; Ti62 -2.87 3.46 12.88; Ti63 7.30 5.98 12.88; Ti64 5.78 8.40 12.92; Ti65 1.64 5.78 14.79; Br66 1.23 3.03 15.18; Br67 1.90 8.45 15.47; Br68 -0.85 6.53 15.51; Br70 4.25 4.65 15.16"}, "notes_on_the_results": {"doubts": ["This slab's lowest state is magnetic in r²SCAN+rVV10, and more weakly so in RPBE, which wasn't checked against a measurement.", "At the saddle none of the step's own bonds is clearly forming or breaking: each is either well beyond a bond's length or little changed by the unstable mode, in which Br68 moves most. So it's either a very loose saddle or that of another motion on the way, such as a group's turning. Values that rest on it are this path's, and a better path may lie lower."]}, "run_times": ["search for an adatom's site with the learned potential PET-MAD and D3(BJ), 2 runs (72 atoms): 636 to 673 s each on 16 vCPUs (AMD EPYC).", "r²SCAN+rVV10 relaxation, with the learned potential PET-MAD choosing the steps, 12 runs (67 to 72 atoms): 326 to 2,400 s each on 32 vCPUs (AMD EPYC, AMD EPYC 9755, Intel Xeon).", "r²SCAN+rVV10 single point, with a search for lower electronic states, 18 runs (67 to 72 atoms): 252 to 829 s each on 32 vCPUs (AMD EPYC, AMD EPYC 9755, Intel Xeon).", "r²SCAN+rVV10 relaxations of a molecule in the DFT code, from several shapes and spins (5 atoms): 189 s on 8 vCPUs (Intel Xeon).", "starts for a second search with the learned potential PET-MAD and D3(BJ), 2 runs (72 atoms): 225 to 226 s each on 8 vCPUs (AMD EPYC).", "searches for saddles and their ends with a learned potential, and not DFT, 9 runs (72 atoms): 6 to 69 s each on one shared H100.", "single points on a second search's paths with the learned potential PET-MAD and D3(BJ), 2 runs (72 atoms): 52 to 58 s each on 4 vCPUs (Intel Xeon).", "search for the step's paths with the learned potential PET-MAD and D3(BJ), 2 runs (72 atoms): 2,470 to 5,423 s each on 16 vCPUs (AMD EPYC).", "r²SCAN+rVV10 search for saddles and their ends in the DFT code, with the learned potential PET-MAD choosing the steps (72 atoms): 8,172 s on 32 vCPUs (Intel Xeon).", "relaxations with the learned potential PET-MAD and D3(BJ) (67 atoms): 170 s on 8 vCPUs (Intel Xeon).", "r²SCAN+rVV10 relaxation of a molecule in the DFT code, with the learned potential PET-MAD choosing the steps, 2 runs (5 atoms): 26 to 45 s each on 8 vCPUs (Intel Xeon).", "r²SCAN+rVV10 single point of a molecule in the DFT code, with a search for lower electronic states, 2 runs (5 atoms): 27 to 78 s each on 8 vCPUs (AMD EPYC, Intel Xeon).", "rev-vdW-DF2 single point of a molecule in the DFT code, with a search for lower electronic states (5 atoms): 16 s on 8 vCPUs (AMD EPYC).", "RPBE single point of a molecule in the DFT code, with a search for lower electronic states (5 atoms): 8 s on 8 vCPUs (AMD EPYC).", "rev-vdW-DF2 single point, with a search for lower electronic states, 3 runs (72 atoms): 525 to 1,053 s each on 32 vCPUs (AMD EPYC, AMD EPYC 9755).", "RPBE single point, with a search for lower electronic states, 3 runs (72 atoms): 209 to 456 s each on 32 vCPUs (AMD EPYC, AMD EPYC 9755).", "rev-vdW-DF2 single points on 4 structures in the DFT code, with a search for lower electronic states (72 atoms): 1,960 s on 32 vCPUs (AMD EPYC).", "RPBE single points on 4 structures in the DFT code, with a search for lower electronic states (72 atoms): 811 s on 32 vCPUs (AMD EPYC).", "r²SCAN+rVV10 force constants by finite differences in the DFT code, 6 runs (67 to 72 atoms): 1,340 to 4,140 s each on 32 vCPUs (AMD EPYC, Intel Xeon).", "r²SCAN+rVV10 force constants by finite differences in the DFT code (5 atoms): 74 s on 8 vCPUs (AMD EPYC).", "relaxations with a learned potential, and not DFT (72 atoms): 1 s on one shared H100.", "r²SCAN+rVV10 rough relaxation of a proposed saddle across its mode in the DFT code, with the learned potential PET-MAD choosing the steps, 2 runs (72 atoms): 750 to 899 s each on 32 vCPUs (AMD EPYC 9755)."]}